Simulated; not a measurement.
{"formula": "Sr2ScUS6", "space_group": "P2_1/c", "property": "electric field gradients and quadrupole couplings", "method": {"name": "r²SCAN", "program": "dft", "known_error": "In our tests on 74 crystals, none a known magnet or with a U, 83 quadrupole couplings lay typically 10% from the measured ones, but small ones can be far off, and in four salts with nearly degenerate d orbitals Fe's Mössbauer splittings were mostly 1.6 to 3 times too large."}, "notes": ["The gradients are for atoms at rest. Vzz is the tensor's principal value of largest size. A coupling is the size of eQVzz/h, for the isotope's tabulated quadrupole moment Q (Stone, IAEA, INDC(NDS)-0833, 2021). A site's number counts its element's sites in the structure's order.", "Spin–orbit coupling is left out, which can move the gradients at and beside U. In our tests it moved some heavy elements' by next to nothing, and Bi's in Bi₂Se₃ by over half.", "The gradients are those of the magnetic state, whose order, uneven filling of the orbitals or slight distortion can give a site a gradient or an asymmetry that the structure's symmetry forbids. Where it makes a site's atoms differ, the largest is given. An NQR line leaves out the hyperfine field of that order, which would split it.", "The remaining notes are on the crystal's structure and ground state.", "A partly filled 5f shell has several states in r²SCAN, and a calculation can end in one that is up to 0.1 eV per atom above the lowest, with another gap and another ranking of the magnetic orders.", "The ground state's moments on uranium are the spins alone, without the orbital moments that spin–orbit coupling brings. The real moments on uranium, and their order, may be quite different, or they may vanish.", "r²SCAN puts the filled 5f levels of uranium too high and the empty ones too low, so the real gap may be much wider than r²SCAN's.", "With spin–orbit coupling a gap in r²SCAN is usually too narrow, so it needn't be nearer the real one than the gap without.", "r²SCAN can choose the wrong magnetic order, or give one to a crystal that really has none."], "caution": "Some of these results are doubtful; see the notes after them.", "values": {"sites": {"Sr": {"Vzz_1e21_V_per_m2": -3.0, "asymmetry": 0.22, "isotope": "87Sr", "quadrupole_coupling_size_MHz": 22.1, "highest_NQR_line_MHz": 3.68}, "Sc": {"Vzz_1e21_V_per_m2": 0.85, "asymmetry": 0.24, "Vzz_axis": "at 89° to its shortest bond (to S)", "isotope": "45Sc", "quadrupole_coupling_size_MHz": 4.5, "highest_NQR_line_MHz": 0.959}, "U": {"Vzz_1e21_V_per_m2": null}, "S1": {"Vzz_1e21_V_per_m2": -1.5, "asymmetry": 0.18, "isotope": "33S", "quadrupole_coupling_size_MHz": 2.52, "highest_NQR_line_MHz": 1.27}, "S2": {"Vzz_1e21_V_per_m2": -1.81, "asymmetry": 0.26, "isotope": "33S", "quadrupole_coupling_size_MHz": 3.03, "highest_NQR_line_MHz": 1.53}, "S3": {"Vzz_1e21_V_per_m2": 0.93, "asymmetry": 0.85, "isotope": "33S", "quadrupole_coupling_size_MHz": 1.56, "highest_NQR_line_MHz": 0.872}}}, "structure": {"cell": {"a": 6.838, "b": 7.254, "c": 12, "beta": 124.29}, "sites": [["Sr", "4e", 0.2238, 0.0775, 0.7484], ["Sc", "2a", 0, 0, 0], ["U", "2d", 0.5, 0, 0.5], ["S", "4e", 0.1398, 0.1982, 0.4481], ["S", "4e", 0.2534, 0.6961, 0.4477], ["S", "4e", 0.349, 0.0254, 0.2476]], "relaxed_in": "r²SCAN", "starting_structure": "a calculated one from the Alexandria database"}, "ground_state": {"method": "r²SCAN", "program": "dft", "energy_above_hull_meV_per_atom": 0, "magnetic_order": "antiferromagnetic"}, "notes_on_the_results": {"notes": ["In 10²¹ V/m², Vzz comes out as −6.86 (asymmetry 0.80) at U. That isn't given as a value, since the f shell may be partly filled, and this calculation can't be relied on for which of its orbitals are filled.", "Where the asymmetry is near 1, Vzz's sign and axis say little.", "The remaining notes are on the crystal's structure and ground state.", "The ground state's band edges weren't searched for again with spin–orbit coupling, so its gap with that may be too wide."]}, "run_times": {"this_property": ["r²SCAN single point with electric field gradients (40 atoms, 45 k-points, spin-polarised): 76 s on 16 vCPUs (Intel Xeon)."]}}